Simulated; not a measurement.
{"formula": "SrScAs", "space_group": "P4/nmm", "property": "electric field gradients and quadrupole couplings", "method": {"name": "r²SCAN+rVV10", "program": "dft", "known_error": "In our tests on 74 crystals, none a known magnet or with a U, 83 quadrupole couplings lay typically 10% from the measured ones, but small ones can be far off, and in four salts with nearly degenerate d orbitals Fe's Mössbauer splittings were mostly 1.6 to 3 times too large."}, "notes": ["The gradients are for atoms at rest. Vzz is the tensor's principal value of largest size. A coupling is the size of eQVzz/h, for the isotope's tabulated quadrupole moment Q (Stone, IAEA, INDC(NDS)-0833, 2021).", "The gradients are those of the magnetic state, whose order, uneven filling of the orbitals or slight distortion can give a site a gradient or an asymmetry that the structure's symmetry forbids. Where it makes a site's atoms differ, the largest is given. An NQR line leaves out the hyperfine field of that order, which would split it.", "The remaining notes are on the crystal's structure and ground state.", "r²SCAN+rVV10 can give a metal moments that are too large, or that the real one lacks, and can choose the wrong order."], "caution": "Some of these results are doubtful; see the notes after them.", "values": {"sites": {"Sr": {"Vzz_1e21_V_per_m2": -1.24, "asymmetry": 0.0, "isotope": "87Sr", "quadrupole_coupling_size_MHz": 9.16, "highest_NQR_line_MHz": 1.53}, "Sc": {"Vzz_1e21_V_per_m2": 0.68, "asymmetry": 0.0, "isotope": "45Sc", "quadrupole_coupling_size_MHz": 3.6, "highest_NQR_line_MHz": 0.772}, "As": {"Vzz_1e21_V_per_m2": 5.22, "asymmetry": 0.0, "Vzz_axis": "along c", "isotope": "75As", "quadrupole_coupling_size_MHz": 39.3, "highest_NQR_line_MHz": 19.6}}}, "structure": {"origin_choice": 2, "cell": {"a": 4.257, "c": 9.709}, "sites": [["Sr", "2c", 0.25, 0.25, 0.3183], ["Sc", "2a", 0.75, 0.25, 0], ["As", "2c", 0.25, 0.25, 0.8144]], "relaxed_in": "r²SCAN+rVV10", "starting_structure": "a calculated one from the Alexandria database"}, "ground_state": {"method": "r²SCAN+rVV10", "program": "dft", "energy_above_hull_meV_per_atom": 86, "magnetic_order": "ferromagnetic"}, "notes_on_the_results": {"notes": ["By Löwdin's projections, As's p orbital along the axis of Vzz holds 1.33 electrons, and the two across it 1.39 each on average. These counts move charge from anions to cations, so they compare only between sites with like neighbours, and to about 0.03 electron. In our tests an imbalance of under 0.2 electron followed the gradient poorly.", "At Sr and Sc, a coarser mesh of k-points may change the gradient by up to a quarter, or by 0.04 × 10²¹ V/m² where it is small."]}, "run_times": {"this_property": ["r²SCAN+rVV10 single point with electric field gradients, 2 runs (6 atoms, spin-polarised): 3.0 min (2,250 k-points) and 3.1 min (1,152 k-points) on 16 vCPUs.", "r²SCAN+rVV10 single point (6 atoms, 512 k-points, spin-polarised): 6.4 min on 4 vCPUs (Intel Xeon).", "Together these used 2.1 vCPU-hours."]}}